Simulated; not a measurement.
{"formula": "RbFeSe2", "space_group": "C2/c", "property": "magnetic ordering temperature, exchange couplings and magnons", "method": {"name": "r²SCAN linear response, with a classical Monte Carlo", "program": "The DFT code and UppASD 6.0.2", "known_error": "On insulators it came within a fifth of the measured ordering temperature for 10 of 16 in our first test, but within a quarter for only 3 of 11 in a second, where it gave 0.5 to 5 times the measured one."}, "notes": ["The spins are turned slightly, with all the electrons free to relax, and the energy is mapped on E = −Σ J e·e over pairs of unit vectors, so a positive J favours parallel spins.", "The magnons are from linear spin-wave theory without anisotropy.", "The response is on a k-mesh of 80 points, with 92 empty bands and a smearing of 0.05 eV.", "The Curie–Weiss temperature is much rougher than an ordering temperature, and can have the wrong sign where couplings compete.", "A coupling's neighbours are the number of such pairs that an atom of its first site has, on average.", "With the same couplings, quantum spins S would have mean-field and Curie–Weiss temperatures (S + 1)/S times as large as these classical ones.", "For Cr, Mn, Fe and Ni, r²SCAN's couplings are about 1.1 to 1.7 times too strong (judging by Alaei et al., arXiv:2504.15764). Classical spins order too low, which partly hides that in the temperature.", "The remaining notes are on the crystal's structure and ground state.", "Without a U, the gap in r²SCAN+rVV10 of a compound with moments on an open d shell can be several times too narrow.", "r²SCAN+rVV10 can choose the wrong magnetic order, or give one to a crystal that really has none."], "caution": "Some of these results are doubtful; see the notes after them.", "structure": {"cell": {"a": 7.384, "b": 11.986, "c": 5.688, "beta": 112.84}, "sites": [["Rb", "4e", 0, 0.141, 0.25], ["Fe", "4e", 0, 0.5025, 0.25], ["Se", "8f", 0.1962, 0.3893, 0.1027]], "relaxed_in": "r²SCAN+rVV10", "starting_structure": "a calculated one from the Materials Project"}, "values": {"neel_temperature_K": 270, "mean_field_temperature_K": 1740, "curie_weiss_temperature_K": -1980, "model_keeps_the_order": true, "magnon_bandwidth_meV": 209, "fastest_magnon_speed_km_per_s": 90, "slowest_magnon_speed_km_per_s": 7.0, "mean_spins_with_what_they_induce_μB": {"Fe": 4.15}, "chief_couplings": [{"pair": "Fe–Fe", "distance_Å": 2.84, "neighbours": 2, "spins": "opposed", "J_meV": -231.0}, {"pair": "Fe–Fe", "distance_Å": 5.69, "neighbours": 2, "spins": "parallel", "J_meV": -11.6}, {"pair": "Fe–Fe", "distance_Å": 6.81, "neighbours": 2, "spins": "opposed", "J_meV": -5.5}, {"pair": "Fe–Fe", "distance_Å": 7.04, "neighbours": 4, "spins": "parallel", "J_meV": -1.5}]}, "measured": ["The measured magnetic order is antiferromagnetic, in a collinear pattern, from the magnetic susceptibility, on a single crystal (Seidov et al., Physical Review B, 2016).", "The measured Néel temperature is 248 K, by Mössbauer spectroscopy, on needle-shaped crystals (Seidov et al., Physical Review B, 2016).", "A real order can be non-collinear, or repeat over a longer distance than any of the few arrangements that are calculated."], "ground_state": {"method": "r²SCAN+rVV10", "program": "dft", "energy_above_hull_meV_per_atom": 0, "magnetic_order": "antiferromagnetic"}, "notes_on_the_results": {"notes": ["In this calculation it is an insulator.", "All of one atom's couplings add up to: Fe +451 meV. In such a sum each counts as positive where it favours this order. The model fades them out between 7 and 14 Å, and each sum is of the faded ones, though the chief couplings are given whole. In the model, parallel spins lie 481 meV per spin above this order, with the structure held.", "In the model this order is stable against every small turn, so no spiral, canting or other order lies lower.", "In one direction its order has next to no stiffness, since its layers or chains are hardly coupled or since couplings cancel, and a lone layer or chain of such spins never quite orders. So the Monte Carlo's figure is only an estimate: the temperature at which the order spreads across the finite sample that was simulated, or across one of its layers. Whether and where the real crystal orders would depend on its anisotropy and on quantum fluctuations, which are left out."]}, "run_times": {"this_property": ["r²SCAN single point (8 atoms, 80 k-points, spin-polarised, light settings): 22 s on 4 vCPUs (AMD EPYC).", "r²SCAN single point with exchange couplings (8 atoms, 80 k-points, spin-polarised): 97 s on 16 vCPUs (AMD EPYC).", "UppASD, classical Heisenberg Monte Carlo temperature scan with the model's ground state and spin waves (2 spins and 102 couplings per cell, supercells of some thousands of spins): 20 s on 16 vCPUs (AMD EPYC).", "Together these used 33 vCPU-minutes."]}}